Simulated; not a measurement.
{"material": "amorphous SiO₂/largely crystalline HfO₂ with an oxide layer of 50% Hg and 50% Lu", "family": "dipole layers between amorphous silica and largely crystalline hafnia", "design": {"dopant": "Lu", "codopant": "Hg", "share": 50}, "added_cations_1e14_per_cm2": {"Hg": 3.63, "Lu": 3.63}, "method": "Learned potentials made this structure. NEP89 quenched the two films, and PET-MAD relaxed them, and then, with every mass set to 25 u, melted the middle of the stack at 5000 K, held it at 3200 K for 4.5 ps, cooled it to 1400 K in 9 ps and then to 100 K, and relaxed it. r²SCAN at 500 eV (PAW, Γ point, dipole correction) then relaxed it for up to 12 steps, towards 0.12 eV/Å. Atoms tagged 0 stayed where the potentials put them, and those tagged 2 moved as one body. The undoped stacks' and crystalline oxides' values were calculated beforehand in the DFT code, with the same PAW files. A threshold shift is the vacuum step of a blank, which is the same stack with a layer of HfO₂, less this stack's.", "check_against_measurements": "This method missed its check: for six elements, differences between mean shifts were 0.32 V off, where 0.25 was allowed and predicting no change gives 0.44. That supports a large change's direction, and not its size. The other quantities are unchecked. No measured shift was compared for Hg. No measured shift was compared for Lu.", "limits": "There is no silicon channel, gate metal or fixed charge, and the layer was put at the interface by hand. The potentials have no explicit long-range electrostatics. PET-MAD's energies favour large dipoles more than r²SCAN's do, so it probably exaggerates differences between layers. The slab's free faces can set its gap. The melt's height is fixed by an assumed volume for each oxide, which the added thickness mostly repeats.", "note": "This is one small glass. Its step scatters from glass to glass by 0.6 to 1.2 V, depending on the layer, so only the mean of many is a prediction. A state's shares are as the DFT code divides it among the atoms, and another division would give other shares.", "zero_of_the_shifts": "The blank only adds HfO₂ to HfO₂, which should shift nothing, yet its vacuum step lies 0.26 ± 0.05 V from that of the stack with no layer, for an unknown cause. So the zero of these shifts is unsure by about that much, and those from the blank were mostly more negative than the measured ones.", "r2SCAN": {"vacuum_step_hafnia_less_silica_eV": -2.81, "slab_gap_eV": 3.079, "highest_filled_state_shares": {"O": 0.92, "Si": 0.02, "Hf": 0.01, "Hg": 0.04, "Lu": 0.01}, "lowest_empty_state_shares": {"O": 0.52, "Si": 0.01, "Hf": 0.06, "Hg": 0.37, "Lu": 0.04}, "threshold_shift_V": 1.515, "largest_force_left_eV_per_angstrom": 0.096, "dopants": {"Hg": {"effective_coordination_number": 2.01, "oxygen_bond_angstrom": 1.997, "share_of_its_oxygens_on_Si": 0.5, "share_of_its_oxygens_on_Hf": 0.5}, "Lu": {"effective_coordination_number": 4.91, "oxygen_bond_angstrom": 2.197, "share_of_its_oxygens_on_Si": 0.35, "share_of_its_oxygens_on_Hf": 0.71}}, "Si_O_Si_bridges": 42, "oxygens_on_one_Si": 12, "O_O_bonds": 0}, "structure_from_the_learned_potentials": {"cell_angstrom": [10.5, 10.5, 29.0], "elements": "O O Si O O O O Si O O O Si O O O Si O Si Si O O O O O O O Si O Si Si O O O Si O O Si O Si O Si O O O O Si O O Si O Si O O O O Si O O Si O O Si Si O O Si Si O Si Si O O O O Hf O O O O O O O O O Hf Hf O Hf Hf O O Hf O Hf O O O Hf O Hf Hf O O O O O O Hf Hf O O O Hf Hf O O Hf O Hf O O Hf O O O Hf O O O O Hf Hf O Hf O O O Hf O O O O Hf Hf O Hg O O Lu O O Lu O Hg Hg O O O Lu Hg O Lu", "tags": "100010011000011001001011001001101010111110011001111100111000010011110011221211122212221211122112112121212221221112121211222212211112221121112121111111111111111111", "positions_angstrom": [[6.328, 9.129, 9.862], [10.329, 9.98, 5.438], [3.38, 1.358, 6.141], [6.757, 5.049, 8.335], [0.859, 9.308, 9.834], [6.169, 8.656, 5.637], [4.841, 9.188, 7.82], [2.192, 9.371, 10.766], [4.243, 2.334, 18.788], [3.032, 5.545, 5.212], [8.821, 7.913, 5.514], [7.364, 7.682, 6.181], [7.902, 3.769, 6.366], [8.399, 7.676, 10.326], [2.957, 2.162, 10.277], [0.332, 0.782, 6.256], [10.494, 8.426, 7.546], [4.116, 2.106, 9.152], [10.331, 9.633, 8.635], [9.469, 2.91, 8.362], [9.203, 5.289, 10.099], [4.723, 3.605, 8.962], [5.32, 5.558, 10.597], [5.226, 0.945, 9.472], [10.488, 4.592, 6.658], [1.016, 7.548, 5.247], [9.929, 3.897, 9.623], [3.54, 8.05, 5.875], [9.413, 3.357, 6.801], [8.285, 5.278, 13.758], [8.145, 6.222, 12.436], [0.295, 0.471, 7.859], [9.604, 2.959, 10.909], [10.304, 8.426, 5.916], [2.949, 5.178, 16.312], [1.853, 0.997, 5.82], [1.292, 7.414, 12.71], [8.146, 3.803, 18.133], [2.613, 1.666, 11.802], [8.293, 3.779, 13.084], [1.746, 9.539, 14.876], [9.912, 2.078, 5.934], [6.963, 6.157, 5.877], [7.003, 3.549, 10.586], [0.881, 4.49, 9.133], [3.625, 4.202, 5.979], [1.872, 6.428, 7.378], [2.339, 8.004, 11.62], [7.701, 8.582, 9.211], [3.591, 9.481, 9.988], [5.98, 4.438, 9.633], [9.906, 8.416, 16.538], [3.558, 1.579, 7.748], [3.666, 2.724, 5.289], [1.553, 2.69, 12.47], [4.991, 9.84, 9.292], [1.989, 0.164, 11.71], [4.324, 0.111, 5.674], [2.386, 6.914, 5.894], [5.187, 4.408, 6.346], [7.48, 7.823, 7.78], [9.639, 10.034, 16.175], [4.714, 9.126, 6.218], [2.556, 3.998, 7.202], [1.834, 6.263, 13.68], [9.106, 6.519, 11.158], [8.127, 2.958, 11.635], [3.985, 1.644, 12.631], [6.7, 4.818, 6.723], [1.29, 4.928, 7.614], [0.014, 6.953, 11.809], [8.771, 9.796, 9.016], [6.383, 5.6, 23.723], [1.133, 8.354, 21.962], [4.193, 1.762, 14.597], [1.125, 5.626, 21.771], [6.094, 7.625, 16.577], [6.626, 1.393, 19.02], [9.509, 5.822, 14.739], [4.637, 8.356, 21.951], [4.636, 0.381, 21.766], [6.384, 0.35, 23.718], [0.882, 4.455, 17.869], [2.881, 5.601, 23.717], [9.886, 9.474, 22.26], [8.132, 1.637, 23.356], [2.865, 4.744, 19.97], [8.132, 6.886, 23.353], [0.966, 0.552, 19.655], [8.002, 9.007, 18.385], [5.82, 0.65, 14.718], [4.633, 1.639, 23.349], [4.632, 3.104, 21.96], [4.7, 0.572, 19.603], [6.375, 4.291, 20.074], [9.883, 8.039, 23.788], [0.937, 9.679, 18.254], [8.21, 0.249, 19.469], [6.381, 8.041, 23.775], [4.754, 5.663, 19.691], [4.633, 6.891, 23.344], [9.672, 1.622, 19.618], [6.381, 2.791, 23.784], [6.289, 9.691, 20.152], [1.129, 3.102, 21.96], [9.88, 5.597, 23.723], [8.139, 8.351, 21.962], [9.961, 8.155, 18.608], [9.878, 4.221, 22.253], [9.88, 2.789, 23.78], [4.192, 7.403, 18.952], [9.908, 4.283, 20.087], [8.232, 5.443, 19.54], [2.88, 4.222, 22.253], [9.87, 9.602, 20.164], [2.886, 8.04, 23.774], [6.072, 8.33, 18.552], [9.886, 0.348, 23.732], [2.826, 3.512, 17.629], [9.831, 6.79, 20.062], [2.881, 2.79, 23.78], [2.886, 9.473, 22.249], [8.139, 0.375, 21.775], [4.634, 5.626, 21.767], [6.575, 6.749, 19.644], [1.131, 1.637, 23.352], [2.888, 0.349, 23.717], [4.422, 3.836, 14.057], [4.855, 4.733, 17.927], [4.693, 9.84, 18.018], [6.19, 3.134, 18.126], [6.383, 4.222, 22.254], [8.13, 3.098, 21.96], [1.13, 6.888, 23.352], [10.168, 2.839, 15.956], [2.968, 2.418, 16.078], [8.13, 5.625, 21.771], [0.965, 5.546, 19.622], [0.969, 8.713, 13.686], [2.886, 10.122, 20.018], [1.129, 0.379, 21.771], [3.003, 0.004, 14.653], [6.39, 9.474, 22.249], [10.017, 2.852, 17.869], [8.42, 9.665, 15.108], [8.053, 0.416, 13.562], [8.707, 6.469, 17.833], [0.521, 10.499, 15.461], [8.207, 7.155, 15.932], [2.218, 8.323, 15.921], [1.277, 7.08, 18.338], [5.078, 4.973, 15.665], [7.001, 5.624, 14.735], [4.735, 4.678, 12.287], [5.716, 9.378, 15.544], [5.759, 3.035, 16.235], [1.459, 2.09, 18.497], [7.665, 1.461, 11.957], [2.76, 8.686, 17.979], [0.651, 2.682, 14.238], [9.19, 0.58, 17.36], [1.299, 6.277, 15.689]]}, "structure_after_r2SCAN": {"cell_angstrom": [10.5, 10.5, 29.0], "elements": "O O Si O O O O Si O O O Si O O O Si O Si Si O O O O O O O Si O Si Si O O O Si O O Si O Si O Si O O O O Si O O Si O Si O O O O Si O O Si O O Si Si O O Si Si O Si Si O O O O Hf O O O O O O O O O Hf Hf O Hf Hf O O Hf O Hf O O O Hf O Hf Hf O O O O O O Hf Hf O O O Hf Hf O O Hf O Hf O O Hf O O O Hf O O O O Hf Hf O Hf O O O Hf O O O O Hf Hf O Hg O O Lu O O Lu O Hg Hg O O O Lu Hg O Lu", "tags": "100010011000011001001011001001101010111110011001111100111000010011110011221211122212221211122112112121212221221112121211222212211112221121112121111111111111111111", "positions_angstrom": [[6.316, 9.136, 9.864], [10.329, 9.98, 5.438], [3.38, 1.358, 6.141], [6.757, 5.049, 8.335], [0.853, 9.244, 9.806], [6.169, 8.656, 5.637], [4.841, 9.188, 7.82], [2.176, 9.299, 10.733], [3.956, 1.892, 18.521], [3.032, 5.545, 5.212], [8.821, 7.913, 5.514], [7.364, 7.682, 6.181], [7.902, 3.769, 6.366], [8.275, 7.621, 10.357], [2.923, 2.153, 10.242], [0.332, 0.782, 6.256], [10.494, 8.426, 7.546], [4.11, 2.107, 9.144], [10.331, 9.633, 8.635], [9.469, 2.91, 8.362], [9.127, 5.262, 9.923], [4.723, 3.605, 8.962], [5.368, 5.516, 10.613], [5.205, 0.939, 9.483], [10.488, 4.592, 6.658], [1.016, 7.548, 5.247], [9.936, 3.887, 9.593], [3.54, 8.05, 5.875], [9.413, 3.357, 6.801], [8.136, 4.998, 13.625], [8.09, 5.963, 12.32], [0.295, 0.471, 7.859], [9.616, 2.983, 10.908], [10.304, 8.426, 5.916], [2.652, 4.89, 16.186], [1.853, 0.997, 5.82], [1.206, 7.274, 12.56], [7.835, 3.366, 17.886], [2.593, 1.574, 11.733], [8.137, 3.49, 13.022], [1.601, 9.325, 14.73], [9.912, 2.078, 5.934], [6.963, 6.157, 5.877], [6.995, 3.443, 10.504], [0.894, 4.481, 9.137], [3.625, 4.202, 5.979], [1.872, 6.428, 7.378], [2.304, 7.898, 11.544], [7.679, 8.569, 9.214], [3.594, 9.448, 10.002], [5.996, 4.408, 9.614], [9.681, 8.053, 16.301], [3.558, 1.579, 7.748], [3.666, 2.724, 5.289], [1.595, 2.603, 12.476], [4.98, 9.835, 9.291], [1.92, 0.098, 11.654], [4.324, 0.111, 5.674], [2.386, 6.914, 5.894], [5.187, 4.408, 6.346], [7.48, 7.823, 7.78], [9.436, 9.681, 15.948], [4.714, 9.126, 6.218], [2.556, 3.998, 7.202], [1.713, 6.108, 13.533], [9.014, 6.405, 11.058], [8.1, 2.783, 11.513], [3.998, 1.449, 12.508], [6.7, 4.818, 6.723], [1.29, 4.928, 7.614], [-0.059, 6.821, 11.665], [8.78, 9.761, 9.059], [6.068, 5.111, 23.462], [0.818, 7.865, 21.702], [4.099, 1.544, 14.473], [0.81, 5.137, 21.511], [5.715, 7.189, 16.308], [6.322, 0.944, 18.758], [9.326, 5.541, 14.64], [4.322, 7.867, 21.69], [4.321, -0.108, 21.505], [6.068, -0.139, 23.458], [0.549, 4.012, 17.628], [2.566, 5.112, 23.456], [9.571, 8.985, 22.0], [7.816, 1.148, 23.095], [2.557, 4.284, 19.701], [7.817, 6.397, 23.092], [0.651, 0.134, 19.406], [7.682, 8.592, 18.064], [5.658, 0.285, 14.539], [4.318, 1.15, 23.089], [4.317, 2.616, 21.7], [4.408, 0.132, 19.343], [6.068, 3.827, 19.823], [9.568, 7.55, 23.527], [0.621, 9.245, 18.048], [7.906, -0.192, 19.213], [6.066, 7.552, 23.514], [4.459, 5.215, 19.451], [4.318, 6.402, 23.084], [9.358, 1.174, 19.41], [6.066, 2.302, 23.524], [5.984, 9.226, 19.895], [0.814, 2.613, 21.699], [9.565, 5.108, 23.462], [7.824, 7.862, 21.702], [9.656, 7.715, 18.367], [9.563, 3.732, 21.992], [9.565, 2.3, 23.52], [3.899, 6.966, 18.761], [9.595, 3.826, 19.841], [7.921, 4.993, 19.269], [2.564, 3.733, 21.992], [9.532, 9.131, 19.914], [2.571, 7.552, 23.513], [5.77, 7.879, 18.294], [9.571, -0.14, 23.471], [2.52, 3.148, 17.407], [9.519, 6.328, 19.803], [2.565, 2.301, 23.519], [2.571, 8.984, 21.988], [7.824, -0.114, 21.514], [4.319, 5.137, 21.507], [6.273, 6.297, 19.393], [0.816, 1.148, 23.091], [2.572, -0.14, 23.456], [4.144, 3.675, 13.904], [4.58, 4.297, 17.692], [4.407, 9.403, 17.771], [5.888, 2.683, 17.855], [6.068, 3.733, 21.994], [7.814, 2.609, 21.7], [0.815, 6.399, 23.091], [9.818, 2.408, 15.708], [2.701, 2.13, 15.835], [7.815, 5.136, 21.51], [0.647, 5.086, 19.355], [0.815, 8.556, 13.516], [2.586, 9.676, 19.762], [0.813, -0.11, 21.51], [2.864, -0.225, 14.518], [6.074, 8.985, 21.989], [9.701, 2.394, 17.614], [8.225, 9.353, 14.872], [7.9, 0.142, 13.33], [8.364, 6.081, 17.586], [0.342, 10.214, 15.347], [7.906, 6.899, 15.709], [2.031, 8.07, 15.744], [0.967, 6.648, 18.091], [4.814, 4.763, 15.508], [6.804, 5.342, 14.535], [4.621, 4.564, 12.193], [5.423, 8.992, 15.284], [5.47, 2.67, 15.944], [1.15, 1.657, 18.248], [7.722, 1.242, 11.715], [2.471, 8.27, 17.818], [0.467, 2.403, 14.091], [8.938, 0.185, 17.16], [1.031, 6.034, 15.488]]}, "run_times": ["melt and quench of 2 cells with the learned potential PET-MAD, 64 runs (162 atoms): 2,402 to 5,779 s each on 4 vCPUs (AMD EPYC, Intel Xeon).", "r²SCAN relaxation, 122 runs (162 atoms): 155 to 1,559 s each on 16 vCPUs (AMD EPYC, Intel Xeon).", "HSE06 single point, 3 runs (162 atoms): 502 to 911 s each on 16 vCPUs (AMD EPYC, Intel Xeon)."]}